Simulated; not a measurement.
{"reaction": "SnH3(NH2) → SnH2(NH2) + H", "what": "Loss of H from amidotrihydridotin as a radical, in the gas", "ligands": {"NH2": "amido"}, "about": "Each species is calculated as one uncharged molecule in vacuum, in its lowest form found, whatever its form in a real solid, liquid or vapour. Molecules are chosen to fill series, and some have never been made.", "series": ["Loss of H from MH3(NH2) as a radical, in the gas", "Loss of X from Sn(NH2)X3 as a radical, in the gas", "Loss of H from SnH3Z as a radical, in the gas"], "method": {"program": "The DFT code, in Gaussian basis sets, with all electrons and scalar relativity (X2C).", "structures": "Shapes, conformers and spins were searched with the learned potential OrbMol-v2. The lowest few of each spin were then relaxed in PBE0-D3(BJ), which also gave the harmonic vibrations. That used x2c-TZVPPall on C and H, and the energies' basis on other atoms.", "energies": "Single points on those structures, each with a search for lower electronic states, in x2c-TZVPPall (quadruple zeta from K on) with added diffuse functions, and with no counterpoise correction. Open shells are unrestricted, and so is a singlet where that lowers it. Each species has the spin that is lowest in ωB97M-V, which is the main method. ωB97M(2) is a double hybrid.", "CCSD(T)": "On restricted Hartree–Fock orbitals, in x2c-TZVPPall, plus MP2's change on going to x2c-QZVPPall with added diffuse functions. Hf to Hg instead have cc-pwCVTZ-PP and cc-pwCVQZ-PP, with core potentials. The valence is correlated, with any shells just under it, and the rest is frozen. It isn't extrapolated to a complete basis.", "thermal_terms": "An ideal gas at 1 bar, of rigid rotors with PBE0-D3(BJ)'s unscaled harmonic vibrations. The entropy of modes under about 100 cm⁻¹ is damped by Grimme's formula. Only one conformer counts, so entropies and free energies of floppy molecules are rough. All the methods share these terms, and the spin–orbit shift.", "charges_and_bond_orders": "Intrinsic charges and spin populations come from the DFT code's own form of intrinsic atomic orbitals, and bond orders are Wiberg–Mayer indices in similar orbitals.", "spin_orbit_coupling": "Its shift is that of self-consistent two-component PBE0, in a triple-zeta basis with spin–orbit core potentials on heavy atoms. A light degenerate radical has its first-order lowering instead, and a free F, Cl or Br atom has its hydride's shift plus that lowering (an atom's from the DFT code's built-in PBE atom)."}, "check_against_measurements": "On 36 measured main-group bond enthalpies (nearly all to H, halogens or alkyls, and none of them to Ga or In), ωB97M-V is off by a mean of 10 kJ/mol (3.1%), and passes the marks that were set beforehand. Its changes between like molecules are 18% off, and 40 of the 40 clear ones have the right sign. The other methods' mean errors are PBE0-D3(BJ) 4.7% on 39, r²SCAN-D4 5.4% on 39, ωB97M(2) 3.3%, CCSD(T) 3.3% on 38. Cases that the two ωB97M functionals were probably fitted to don't count for those.", "check_of_the_search": "Of 139 random reactions that were searched again, with 2.5 times the effort and other random starts, 0 of 263 species and 2 of 32 saddles came out over 4 kJ/mol lower. The largest fall in a barrier was 41 kJ/mol (13%). The reaction enthalpies moved by a mean of 0.1 kJ/mol (0.04%). That leaves out 1 whose repeat hadn't ended.", "products_less_reactants": {"enthalpy_at_298_K_kJ_per_mol": {"ωB97M-V": 303.8, "PBE0-D3(BJ)": 290.9, "r²SCAN-D4": 288.4, "ωB97M(2)": 307.2, "CCSD(T)": 308.1}, "agreement": "The 5 values agree on its sign. They span 20 kJ/mol, or 7% of ωB97M-V's.", "its_parts_kJ_per_mol": {"ωB97M-V electronic energy": 319.7, "spin–orbit shift": -0.2, "PBE0-D3(BJ) zero-point energy": -20.8, "heating to 298 K": 5.1}, "PBE0-D3(BJ)_entropy_at_298_K_J_per_mol_K": 112, "ωB97M-V_Gibbs_energy_at_1_bar_kJ_per_mol": {"298 K": 271, "500 K": 247, "700 K": 223}, "D3(BJ)_dispersion's_part_of_PBE0's_value_kJ_per_mol": 1.1}, "the_broken_bond_in_PBE0-D3(BJ)": {"ligand": "H", "distances_Å": {"Sn–H": 1.718}, "bond_order": 0.9, "relaxed_force_constant_N_per_m": 211, "ligand's_intrinsic_charge_e": -0.17, "ligand's_Bader_charge_e": -0.36, "electronic_energy_to_part_the_unrelaxed_fragments_kJ_per_mol": 307, "their_relaxation_afterwards_kJ_per_mol": {"the rest": -2, "the ligand": 0}}, "ceilings_on_the_rate": {"method": "A rough ceiling, as no path was searched: the equilibrium constant, times the rate at which the two products would rejoin if every collision of hard spheres 5 Å across did so, and at most kT/h. A barrier to rejoining, a change of spin or the need to line up makes the real rate lower, perhaps by powers of ten. It's the forward rate alone, in the high-pressure limit, so a small molecule at a reactor's pressure can be far slower, and a surface far faster. The rates aren't checked against measurements, and an error of 10 kJ/mol changes one 8-fold at 300 °C. The methods share their entropies, whose error can be tenfold too, and isn't in the spread.", "200 °C": {"log10_of_the_rate_per_s": {"ωB97M-V": -17.0, "PBE0-D3(BJ)": -15.6, "r²SCAN-D4": -15.3, "ωB97M(2)": -17.4, "CCSD(T)": -17.5}, "spread_across_methods_in_powers_of_ten": 2.2, "in_ωB97M-V": {"set_by": "the products' parting", "ΔH_kJ_per_mol": 306, "log10_of_the_prefactor_of_exp(−ΔH/RT)_per_s": 16.7}}, "300 °C": {"log10_of_the_rate_per_s": {"ωB97M-V": -11.2, "PBE0-D3(BJ)": -10.0, "r²SCAN-D4": -9.8, "ωB97M(2)": -11.5, "CCSD(T)": -11.6}, "spread_across_methods_in_powers_of_ten": 1.8, "in_ωB97M-V": {"set_by": "the products' parting", "ΔH_kJ_per_mol": 307, "log10_of_the_prefactor_of_exp(−ΔH/RT)_per_s": 16.8}}, "400 °C": {"log10_of_the_rate_per_s": {"ωB97M-V": -7.0, "PBE0-D3(BJ)": -6.0, "r²SCAN-D4": -5.8, "ωB97M(2)": -7.3, "CCSD(T)": -7.4}, "spread_across_methods_in_powers_of_ten": 1.5, "in_ωB97M-V": {"set_by": "the products' parting", "ΔH_kJ_per_mol": 307, "log10_of_the_prefactor_of_exp(−ΔH/RT)_per_s": 16.8}}}, "species": [{"species": "SnH3(NH2)", "name": "amidotrihydridotin", "formula": "H5NSn", "spin": "singlet", "starts_relaxed": {"by the learned potential": 24, "by DFT, until clearly higher": 3}, "in_PBE0-D3(BJ)": {"bonds_to_the_centre": [{"ligand": "H", "count": 2, "distances_Å": {"Sn–H": 1.706}, "bond_order": 0.94, "relaxed_force_constant_N_per_m": 222, "ligand's_intrinsic_charge_e": -0.15}, {"ligand": "H", "count": 1, "distances_Å": {"Sn–H": 1.718}, "bond_order": 0.9, "relaxed_force_constant_N_per_m": 211, "ligand's_intrinsic_charge_e": -0.17}, {"ligand": "NH2", "count": 1, "distances_Å": {"Sn–N": 2.036}, "bond_order": 0.87, "relaxed_force_constant_N_per_m": 259, "ligand's_intrinsic_charge_e": -0.38}], "angles_degrees": {"H–Sn–H": [110, 112], "H–Sn–N": [106, 113]}, "centre's_charge_e": {"intrinsic": 0.85, "Bader": 1.59}, "dipole_moment_D": 1.04, "highest_filled_level_eV": -7.26, "orbital_gap_eV": 6.73, "zero_point_energy_kJ_per_mol": 118.6, "entropy_at_298_K_J_per_mol_K": 290, "strongest_harmonic_infrared_bands_[cm⁻¹,km/mol]": [[558, 136], [637, 97], [717, 173], [1901, 192], [1955, 266]], "atoms_Å": "Sn 0.000 0.000 0.000; H -0.495 -1.134 -1.175; H 0.281 1.543 -0.672; H -1.182 0.109 1.242; N 1.809 -0.650 0.669; H 2.214 -0.038 1.366; H 1.769 -1.575 1.078"}}, {"species": "SnH2(NH2)", "name": "amidodihydridotin", "formula": "H4NSn", "spin": "doublet", "⟨S²⟩_in_ωB97M-V": 0.754, "starts_relaxed": {"by the learned potential": 24, "by DFT, until clearly higher": 3}, "in_PBE0-D3(BJ)": {"bonds_to_the_centre": [{"ligand": "H", "count": 2, "distances_Å": {"Sn–H": 1.729}, "bond_order": 0.94, "relaxed_force_constant_N_per_m": 197, "ligand's_intrinsic_charge_e": -0.14}, {"ligand": "NH2", "count": 1, "distances_Å": {"Sn–N": 2.039}, "bond_order": 1.01, "relaxed_force_constant_N_per_m": 253, "ligand's_intrinsic_charge_e": -0.32}], "angles_degrees": {"H–Sn–H": [110], "H–Sn–N": [104]}, "centre's_charge_e": {"intrinsic": 0.6, "Bader": 1.18}, "centre's_intrinsic_spin_population": 0.7, "dipole_moment_D": 1.29, "highest_filled_level_eV": -5.69, "orbital_gap_eV": 2.87, "zero_point_energy_kJ_per_mol": 97.7, "entropy_at_298_K_J_per_mol_K": 287, "strongest_harmonic_infrared_bands_[cm⁻¹,km/mol]": [[553, 117], [638, 79], [676, 85], [1816, 137], [1855, 277]], "atoms_Å": "Sn 0.000 0.000 0.000; H -1.274 0.386 -1.104; H -0.084 1.031 1.386; N 1.688 0.613 -0.965; H 2.541 0.549 -0.425; H 1.854 0.177 -1.862"}}, {"species": "H", "name": "hydrogen atom", "formula": "H", "smiles": "[H]", "spin": "doublet", "⟨S²⟩_in_ωB97M-V": 0.75}], "run_times": ["search over shapes, conformers and spins, with the learned potential OrbMol-v2, 2 runs (6 to 7 atoms): 27 to 48 s each on 4 vCPUs (AMD EPYC).", "PBE0-D3(BJ) relaxations and vibrations, in the DFT code, 3 runs (1 to 7 atoms): 4 to 176 s each on 4 vCPUs (AMD EPYC, Intel Xeon).", "single points in four functionals, with PBE0's charges and bond orders, in the DFT code, 3 runs (1 to 7 atoms): 7 to 49 s each on 4 vCPUs (AMD EPYC, Intel Xeon).", "PBE0 single points without and with spin–orbit coupling, in the DFT code, 3 runs (1 to 7 atoms): 3 to 22 s each on 4 vCPUs (AMD EPYC).", "CCSD(T) in a triple-zeta basis, and MP2 in a quadruple-zeta one, in the DFT code, 2 runs (6 to 7 atoms): 14 to 22 s each on 8 vCPUs (AMD EPYC).", "CCSD(T) in a triple-zeta basis, and MP2 in a quadruple-zeta one, in the DFT code (1 atoms): 2 s on 4 vCPUs (AMD EPYC).", "PBE0-D3(BJ) single points of the two unrelaxed fragments, in the DFT code (6 atoms): 6 s on 4 vCPUs (AMD EPYC)."]}